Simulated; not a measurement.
{"subject": "A step of wet etching: the Si–O bond of Si(OH)₃–OSi(OH)₃, attacked in water by H₂SO₄, with 3 further water molecules", "context": "The cluster is a free molecule that stands for one site of SiO₂, with no lattice to hold it. The etchant is met in hot sulfuric acid. Clusters and etchants are crossed systematically, so this needn't be a workable etch, and one step's rate isn't a film's etch rate.", "cluster_smiles": "O[Si](O)(O)[O:2][Si:1](O)(O)O", "etchant_smiles": "[OH:3]S(O)(=O)=O", "numbered_atoms": "1 is the centre, 2 leaves it, and 3 or an atom like it attacks. Protons on N, O, S and halogens are free to move, so the names are of the starting forms.", "total_charge": 0, "method": {"search": "A learned potential (OrbMol-v2), with a correction for the solvent that we fitted to DFT, searched at random for the complexes, intermediates and saddles, with protons passing directly or by way of the other molecules. It kept only paths on which the named etchant breaks the named bond, though a water may bind the centre too, and which leave the cluster's other bonds whole. So an attack by another of the molecules, on another bond or on a capping group may be faster. Most of that search ran on a quicker network that we taught to copy the potential, which then refined the lowest. All structures are closed shells, so no path by way of radicals, or of the solid's own electrons and holes, was searched.", "structures_and_vibrations": "B3LYP-D4 in PySCF, in a C-PCM continuum of water with SMD's radii (but at least 2 Å for metals), then converged the lowest candidates, followed each saddle downhill to both its ends by relaxations in short steps, and gave the vibrations, by differences of its forces. Its basis is def2-SVP on H to F, and def2-TZVP on heavier atoms without the main groups' f functions, with diffuse functions on N, chalcogens and halogens. Every structure, vibration and energy here is from DFT or beyond. ", "energies": "Final energies are single points by PySCF, in the def2-TZVPD basis with density fitting, in SMD's continuum of water at 25 °C, with SMD18's radii for Br and I and at least 2 Å for each metal. Elements past Kr have def2's scalar-relativistic core potentials, and there is no other relativity, no spin–orbit coupling and no counterpoise correction. The second continuum is C-PCM, with 1.2 times the van der Waals radii (1.32 Å for H, and at least 2.4 Å for metals) and no surface tensions. The values in a vacuum are on the same structures. There most ions with two or more negative charges don't bind their last electrons, which only the basis holds in. CCSD(T) is a composite estimate of its basis limit in a vacuum, with ωB97M-V's solvation energy added: Hartree–Fock in quadruple zeta, MP2's correlation extrapolated from triple and quadruple zeta (both by PySCF), and Psi4's DLPNO-CCSD(T) less its local MP2 in triple zeta, with its normal cut-offs, but for a tight one on pairs and looser ones on triples. The bases are jun-cc-pV(n+d)Z for H, B to F and Al to Cl, cc-pwCVnZ for the d block, and aug-cc-pwCVnZ less its highest diffuse shell for the heavier p block, with core potentials from Cu on. The d block's outer cores and the heavier p block's d shells are correlated, and other cores are frozen. On 14 small reactions of ours, the local approximation was 0.014 eV (0.6% of their mean size) from canonical CCSD(T) on average, and at most 0.04 eV (3%), and bound every complex a little too weakly.", "charges_and_bond_orders": "Charges, Wiberg's bond orders (both in intrinsic atomic orbitals) and frontier levels are ωB97M-V's in SMD. Atoms are numbered by their lines in that point's own structure, and angles are in degrees.", "free_energies": "A free energy adds to each method's energy the zero-point and thermal terms of a rigid rotor and harmonic oscillator, with Grimme's free-rotor entropy for soft modes, at 1 mol/L. Each state is the lowest arrangement that was found for it, with no symmetry number or entropy of conformers, so values are for one bond. Changes of conformer and of hydrogen bonds, the moves of protons away from an intermediate's centre or within the reactants' and products' complexes, and a metal's uptake of water are all taken to be fast.", "barriers_and_rates": "The barrier is the largest rise in free energy along the path, from the separate reactants, their complex, or any intermediate that is reached before that rise's top. B3LYP-D4, with estimated thermal terms, judges which minima off the path are so reached. But where such a minimum seemed deep enough to raise the barrier, and its way in lay within about 30 kJ/mol of that top, ωB97M-V at 25 °C settles it for all methods. Every method's barrier is along the path that is lowest by ωB97M-V, which needn't be its own lowest. Rates are Eyring's, with no tunnelling or recrossing. The continuum is that of pure water at 25 °C at every temperature, which is a rough stand-in for a hot or concentrated bath, and its own entropy is counted in the energy. Bringing molecules together costs a gas's entropy here, so a barrier from the separate reactants probably grows too fast with temperature, by roughly 15 kJ/mol in 100 K, and these rates give no reliable activation energy."}, "known_errors": "These calculations missed their check against measurements, in every method. On 31 measured rates of molecules in water, ωB97M-V's barriers are 13 kJ/mol (17%) off on average, which is over a hundredfold in rate. It orders 49 of 53 clearly different pairs of molecules' rates rightly, but its differences are about as far off as the measured ones are large. Against 19 etch rates of Si, Ge and their compounds, each taken as one site's barrier, it's 27 kJ/mol (30%) off, and orders only 16 of 21 clear pairs rightly, so it doesn't predict selectivities. Its 22 activation energies are 30 kJ/mol (51%) too low on average. No molecule tested an oxidation, fluoride's attack on Si, or any bond of Si or Ge but Si–O, and nothing tested HfO₂, ZrO₂, a low-k film or any III–V compound but AlN. For Si–O bonds, ωB97M-V's barriers are 13 kJ/mol (19%) too high on average for four methylsiloxanes with H₃O⁺ and OH⁻, but 30 (30%) too low against six etch rates of silica. In our own tests, three new searches in place of the one, with an earlier and less thorough way of following them up, moved 102 barriers by 4 kJ/mol (6%) on average, 13 of them by over 10, and by at most 26. Converging and vibrating the structures again in a triple-zeta basis on every atom moved 21 smaller cases' barriers by 1.2 kJ/mol (1.4%) on average, and by at most 4. The forces leave out the grid's response. Adding it, on a finer grid, moved 34 structures' free energies by 0.3 kJ/mol on average (0.4% of a typical barrier), and by at most 3.", "separate_reactants": {"about": "The zero of every level is the cluster alone at 1 mol/L, and the etchant together with its waters at 1 mol/L, each in the continuum. That leaves out the coming together of HSO₄⁻ and H₃O⁺ from a dilute bath, whose free energy is +21 kJ/mol by ωB97M-V at 1 mol/L, from three waters round each.", "cluster": {"centre": "Si6", "centre's_charge": 1.98, "centre's_neighbours": [{"atoms": "Si6–O5", "group": "O(Si), which leaves", "length_ang": 1.624, "bond_order": 0.7, "charge": -1.03, "hydrogen_bonds_accepted": 0}, {"atoms": "Si6–O7", "group": "OH", "length_ang": 1.631, "bond_order": 0.75, "charge": -0.92, "hydrogen_bonds_accepted": 0, "angle_from_the_leaving_atom": 113}, {"atoms": "Si6–O8", "group": "OH", "length_ang": 1.633, "bond_order": 0.75, "charge": -0.92, "hydrogen_bonds_accepted": 0, "angle_from_the_leaving_atom": 106}, {"atoms": "Si6–O9", "group": "OH", "length_ang": 1.634, "bond_order": 0.76, "charge": -0.92, "hydrogen_bonds_accepted": 0, "angle_from_the_leaving_atom": 110}], "highest_filled_eV": -11.518, "lowest_empty_eV": 0.468}, "etchant_with_its_waters": {"molecules": "HSO₄⁻ + H₃O⁺ + 2 H₂O", "highest_filled_eV": -10.471, "imaginary_modes_counted_as_real_per_cm": ["7i"]}}, "mechanism": "associative: the centre takes a new group, and the bond breaks afterwards", "lowest_path_found": [{"point": "the reactants' complex", "molecules": "Si₂H₆O₇ + HSO₄⁻ + H₃O⁺ + 2 H₂O", "free_energy_at_25_C_kJ_per_mol": {"ωB97M-V": 9.8, "PBE0-D3(BJ)": 1.6, "r²SCAN-D4": 3.0, "LC-ωPBE-D3(BJ)": 10.8, "ωB97M-V in C-PCM": 4.1}, "energy_without_thermal_terms_by_ωB97M-V_kJ_per_mol": -68.7, "centre": "Si6", "centre's_charge": 1.96, "centre's_neighbours": [{"atoms": "Si6–O5", "group": "O(Si), which leaves", "length_ang": 1.629, "bond_order": 0.7, "charge": -1.02, "hydrogen_bonds_accepted": 0}, {"atoms": "Si6–O7", "group": "OH", "length_ang": 1.63, "bond_order": 0.77, "charge": -0.91, "hydrogen_bonds_accepted": 0, "angle_from_the_leaving_atom": 105}, {"atoms": "Si6–O8", "group": "OH", "length_ang": 1.618, "bond_order": 0.79, "charge": -0.94, "hydrogen_bonds_accepted": 0, "angle_from_the_leaving_atom": 112}, {"atoms": "Si6–O9", "group": "OH", "length_ang": 1.647, "bond_order": 0.7, "charge": -0.88, "hydrogen_bonds_accepted": 1, "angle_from_the_leaving_atom": 109}]}, {"point": "saddle 1", "what": "Between the two ends of its descents, Si6–O10 forms and H25 moves from O13 to O16.", "unstable_mode_per_cm": "88i", "that_mode_mostly_changes": ["Si6–O10"], "free_energy_at_25_C_kJ_per_mol": {"ωB97M-V": 61.5, "PBE0-D3(BJ)": 58.6, "r²SCAN-D4": 53.8, "LC-ωPBE-D3(BJ)": 60.9, "ωB97M-V in C-PCM": 60.5}, "energy_without_thermal_terms_by_ωB97M-V_kJ_per_mol": -12.5, "centre": "Si6", "centre's_charge": 1.91, "centre's_neighbours": [{"atoms": "Si6–O5", "group": "O(Si), which leaves", "length_ang": 1.636, "bond_order": 0.71, "charge": -1.02, "hydrogen_bonds_accepted": 0}, {"atoms": "Si6–O7", "group": "OH", "length_ang": 1.7, "bond_order": 0.62, "charge": -0.85, "hydrogen_bonds_accepted": 1, "angle_from_the_leaving_atom": 98}, {"atoms": "Si6–O8", "group": "OH", "length_ang": 1.675, "bond_order": 0.67, "charge": -0.84, "hydrogen_bonds_accepted": 1, "angle_from_the_leaving_atom": 116}, {"atoms": "Si6–O9", "group": "OH", "length_ang": 1.638, "bond_order": 0.76, "charge": -0.88, "hydrogen_bonds_accepted": 1, "angle_from_the_leaving_atom": 121}, {"atoms": "Si6–O10", "group": "O(S)", "length_ang": 2.188, "bond_order": 0.25, "charge": -0.98, "hydrogen_bonds_accepted": 0, "angle_from_the_leaving_atom": 81}], "other_changing_bonds": [{"atoms": "O13–H25", "length_ang": 1.464, "bond_order": 0.23}, {"atoms": "O16–H25", "length_ang": 1.054, "bond_order": 0.6}]}, {"point": "intermediate 1", "what": "an adduct", "molecules": "Si₂H₆SO₁₁²⁻ + 2 H₃O⁺ + H₂O", "free_energy_at_25_C_kJ_per_mol": {"ωB97M-V": 58.1, "PBE0-D3(BJ)": 52.9, "r²SCAN-D4": 48.5, "LC-ωPBE-D3(BJ)": 54.6, "ωB97M-V in C-PCM": 55.0}, "energy_without_thermal_terms_by_ωB97M-V_kJ_per_mol": -14.9, "centre": "Si6", "centre's_charge": 1.89, "centre's_neighbours": [{"atoms": "Si6–O5", "group": "O(Si), which leaves", "length_ang": 1.652, "bond_order": 0.69, "charge": -1.03, "hydrogen_bonds_accepted": 0}, {"atoms": "Si6–O7", "group": "OH", "length_ang": 1.748, "bond_order": 0.56, "charge": -0.83, "hydrogen_bonds_accepted": 1, "angle_from_the_leaving_atom": 93}, {"atoms": "Si6–O8", "group": "OH", "length_ang": 1.69, "bond_order": 0.65, "charge": -0.83, "hydrogen_bonds_accepted": 1, "angle_from_the_leaving_atom": 118}, {"atoms": "Si6–O9", "group": "OH", "length_ang": 1.653, "bond_order": 0.73, "charge": -0.88, "hydrogen_bonds_accepted": 1, "angle_from_the_leaving_atom": 123}, {"atoms": "Si6–O10", "group": "O(S)", "length_ang": 1.921, "bond_order": 0.4, "charge": -0.96, "hydrogen_bonds_accepted": 0, "angle_from_the_leaving_atom": 86}]}, {"point": "saddle 2", "what": "Between the two ends of its descents, H27 moves from O15 to O5.", "unstable_mode_per_cm": "555i", "that_mode_mostly_changes": ["O5–H27", "O15–H27"], "free_energy_at_25_C_kJ_per_mol": {"ωB97M-V": 63.5, "PBE0-D3(BJ)": 61.6, "r²SCAN-D4": 55.0, "LC-ωPBE-D3(BJ)": 62.5, "ωB97M-V in C-PCM": 66.1}, "energy_without_thermal_terms_by_ωB97M-V_kJ_per_mol": -5.1, "centre": "Si6", "centre's_charge": 1.86, "centre's_neighbours": [{"atoms": "Si6–O5", "group": "O(Si), which leaves", "length_ang": 1.826, "bond_order": 0.44, "charge": -0.92, "hydrogen_bonds_accepted": 1}, {"atoms": "Si6–O7", "group": "OH", "length_ang": 1.66, "bond_order": 0.71, "charge": -0.89, "hydrogen_bonds_accepted": 0, "angle_from_the_leaving_atom": 89}, {"atoms": "Si6–O8", "group": "OH", "length_ang": 1.656, "bond_order": 0.73, "charge": -0.92, "hydrogen_bonds_accepted": 0, "angle_from_the_leaving_atom": 89}, {"atoms": "Si6–O9", "group": "OH", "length_ang": 1.674, "bond_order": 0.69, "charge": -0.89, "hydrogen_bonds_accepted": 1, "angle_from_the_leaving_atom": 90}, {"atoms": "Si6–O10", "group": "O(S)", "length_ang": 1.862, "bond_order": 0.47, "charge": -0.96, "hydrogen_bonds_accepted": 0, "angle_from_the_leaving_atom": 177}], "other_changing_bonds": [{"atoms": "O5–H27", "length_ang": 1.217, "bond_order": 0.4}, {"atoms": "O15–H27", "length_ang": 1.203, "bond_order": 0.42}], "other_imaginary_modes_counted_as_real_per_cm": ["5i"]}, {"point": "intermediate 2", "what": "an adduct", "molecules": "Si₂H₇SO₁₁⁻ + H₃O⁺ + 2 H₂O", "free_energy_at_25_C_kJ_per_mol": {"ωB97M-V": 57.6, "PBE0-D3(BJ)": 58.2, "r²SCAN-D4": 53.9, "LC-ωPBE-D3(BJ)": 58.1, "ωB97M-V in C-PCM": 51.8}, "energy_without_thermal_terms_by_ωB97M-V_kJ_per_mol": -15.9, "centre": "Si6", "centre's_charge": 1.88, "centre's_neighbours": [{"atoms": "Si6–O5", "group": "OH(Si), which leaves", "length_ang": 1.924, "bond_order": 0.36, "charge": -0.85, "hydrogen_bonds_accepted": 0}, {"atoms": "Si6–O7", "group": "OH", "length_ang": 1.676, "bond_order": 0.68, "charge": -0.87, "hydrogen_bonds_accepted": 1, "angle_from_the_leaving_atom": 86}, {"atoms": "Si6–O8", "group": "OH", "length_ang": 1.656, "bond_order": 0.71, "charge": -0.9, "hydrogen_bonds_accepted": 0, "angle_from_the_leaving_atom": 85}, {"atoms": "Si6–O9", "group": "OH", "length_ang": 1.647, "bond_order": 0.75, "charge": -0.91, "hydrogen_bonds_accepted": 0, "angle_from_the_leaving_atom": 86}, {"atoms": "Si6–O10", "group": "O(S)", "length_ang": 1.788, "bond_order": 0.53, "charge": -0.96, "hydrogen_bonds_accepted": 0, "angle_from_the_leaving_atom": 178}], "imaginary_modes_counted_as_real_per_cm": ["63i"]}, {"point": "saddle 3", "what": "Between the two ends of its descents, Si6–O5 breaks.", "unstable_mode_per_cm": "86i", "that_mode_mostly_changes": ["O5–Si6"], "free_energy_at_25_C_kJ_per_mol": {"ωB97M-V": 56.2, "PBE0-D3(BJ)": 58.3, "r²SCAN-D4": 54.8, "LC-ωPBE-D3(BJ)": 59.1, "ωB97M-V in C-PCM": 49.0}, "energy_without_thermal_terms_by_ωB97M-V_kJ_per_mol": -8.8, "note": "By ωB97M-V, with the thermal terms, it lies under a neighbouring minimum, and so is no barrier from that side.", "centre": "Si6", "centre's_charge": 1.9, "centre's_neighbours": [{"atoms": "Si6–O5", "group": "OH(Si), which leaves", "length_ang": 2.241, "bond_order": 0.21, "charge": -0.88, "hydrogen_bonds_accepted": 0}, {"atoms": "Si6–O7", "group": "OH", "length_ang": 1.663, "bond_order": 0.69, "charge": -0.87, "hydrogen_bonds_accepted": 1, "angle_from_the_leaving_atom": 81}, {"atoms": "Si6–O8", "group": "OH", "length_ang": 1.644, "bond_order": 0.72, "charge": -0.89, "hydrogen_bonds_accepted": 1, "angle_from_the_leaving_atom": 81}, {"atoms": "Si6–O9", "group": "OH", "length_ang": 1.629, "bond_order": 0.78, "charge": -0.89, "hydrogen_bonds_accepted": 0, "angle_from_the_leaving_atom": 83}, {"atoms": "Si6–O10", "group": "O(S)", "length_ang": 1.721, "bond_order": 0.6, "charge": -0.95, "hydrogen_bonds_accepted": 0, "angle_from_the_leaving_atom": 178}], "other_imaginary_modes_counted_as_real_per_cm": ["24i"]}, {"point": "the products' complex", "molecules": "SiH₃SO₇⁻ + SiH₄O₄ + H₃O⁺ + 2 H₂O", "free_energy_at_25_C_kJ_per_mol": {"ωB97M-V": 30.3, "PBE0-D3(BJ)": 26.3, "r²SCAN-D4": 25.0, "LC-ωPBE-D3(BJ)": 32.0, "ωB97M-V in C-PCM": 22.8}, "energy_without_thermal_terms_by_ωB97M-V_kJ_per_mol": -41.2, "centre": "Si6", "centre's_charge": 1.96, "centre's_neighbours": [{"atoms": "Si6–O5", "group": "OH(Si), which leaves", "length_ang": 3.826, "bond_order": 0, "charge": -0.93, "hydrogen_bonds_accepted": 0}, {"atoms": "Si6–O7", "group": "OH", "length_ang": 1.639, "bond_order": 0.72, "charge": -0.87, "hydrogen_bonds_accepted": 1}, {"atoms": "Si6–O8", "group": "OH", "length_ang": 1.61, "bond_order": 0.82, "charge": -0.92, "hydrogen_bonds_accepted": 0}, {"atoms": "Si6–O9", "group": "OH", "length_ang": 1.622, "bond_order": 0.78, "charge": -0.91, "hydrogen_bonds_accepted": 0}, {"atoms": "Si6–O10", "group": "O(S)", "length_ang": 1.659, "bond_order": 0.65, "charge": -0.96, "hydrogen_bonds_accepted": 0}]}], "barrier": {"at_25_C_kJ_per_mol": {"ωB97M-V": 63.5, "PBE0-D3(BJ)": 61.6, "r²SCAN-D4": 55.0, "LC-ωPBE-D3(BJ)": 62.5, "ωB97M-V in C-PCM": 66.1}, "range_over_the_methods_kJ_per_mol": 11.1, "that_range_as_percent_of_ωB97M-V's_barrier": 17, "by_ωB97M-V_it_runs": "from the separate reactants to saddle 2", "its_parts_by_ωB97M-V_kJ_per_mol": {"energy_in_a_vacuum": -40.3, "the_continuum": 35.2, "zero_point_energy": 7.6, "thermal_enthalpy": -4.8, "minus_T_times_entropy": 65.9}, "the_same_rise_by_the_structures'_B3LYP-D4_kJ_per_mol": 62.7}, "rates": [{"celsius": 25, "barrier_by_ωB97M-V_kJ_per_mol": 63.5, "log10_of_the_rate_per_second_with_1_mol_per_L_of_etchant_with_its_parts_together": {"ωB97M-V": 1.7, "PBE0-D3(BJ)": 2.0, "r²SCAN-D4": 3.2, "LC-ωPBE-D3(BJ)": 1.8, "ωB97M-V in C-PCM": 1.2}}, {"celsius": 80, "barrier_by_ωB97M-V_kJ_per_mol": 75.7, "log10_of_the_rate_per_second_with_1_mol_per_L_of_etchant_with_its_parts_together": {"ωB97M-V": 1.7, "PBE0-D3(BJ)": 2.0, "r²SCAN-D4": 2.9, "LC-ωPBE-D3(BJ)": 1.8, "ωB97M-V in C-PCM": 1.3}}, {"celsius": 160, "barrier_by_ωB97M-V_kJ_per_mol": 93.4, "log10_of_the_rate_per_second_with_1_mol_per_L_of_etchant_with_its_parts_together": {"ωB97M-V": 1.7, "PBE0-D3(BJ)": 1.9, "r²SCAN-D4": 2.7, "LC-ωPBE-D3(BJ)": 1.8, "ωB97M-V in C-PCM": 1.4}}], "another_path": {"mechanism": "associative: the centre takes a new group, and the bond breaks afterwards", "points": ["the reactants' complex", {"point": "saddle 4", "what": "Between the two ends of its descents, Si6–O12 forms and H31 moves from O15 to O7.", "unstable_mode_per_cm": "225i", "that_mode_mostly_changes": ["O15–H31", "O7–H31", "Si6–O12"], "free_energy_at_25_C_kJ_per_mol": {"ωB97M-V": 58.1, "PBE0-D3(BJ)": 52.4, "r²SCAN-D4": 48.2, "LC-ωPBE-D3(BJ)": 57.7, "ωB97M-V in C-PCM": 62.2}, "energy_without_thermal_terms_by_ωB97M-V_kJ_per_mol": -19.7, "centre": "Si6", "centre's_charge": 1.93, "centre's_neighbours": [{"atoms": "Si6–O5", "group": "O(Si), which leaves", "length_ang": 1.614, "bond_order": 0.71, "charge": -1.01, "hydrogen_bonds_accepted": 0}, {"atoms": "Si6–O7", "group": "OH₂", "length_ang": 1.75, "bond_order": 0.52, "charge": -0.73, "hydrogen_bonds_accepted": 0, "angle_from_the_leaving_atom": 95}, {"atoms": "Si6–O8", "group": "OH", "length_ang": 1.627, "bond_order": 0.78, "charge": -0.9, "hydrogen_bonds_accepted": 0, "angle_from_the_leaving_atom": 120}, {"atoms": "Si6–O9", "group": "OH", "length_ang": 1.634, "bond_order": 0.76, "charge": -0.89, "hydrogen_bonds_accepted": 1, "angle_from_the_leaving_atom": 116}, {"atoms": "Si6–O12", "group": "O(S)", "length_ang": 2.329, "bond_order": 0.21, "charge": -1.01, "hydrogen_bonds_accepted": 0, "angle_from_the_leaving_atom": 86}], "other_changing_bonds": [{"atoms": "O7–H31", "length_ang": 1.126, "bond_order": 0.5}, {"atoms": "O15–H31", "length_ang": 1.309, "bond_order": 0.33}]}, {"point": "intermediate 3", "what": "an adduct", "molecules": "Si₂H₇SO₁₁⁻ + H₃O⁺ + 2 H₂O", "free_energy_at_25_C_kJ_per_mol": {"ωB97M-V": 39.1, "PBE0-D3(BJ)": 37.1, "r²SCAN-D4": 35.2, "LC-ωPBE-D3(BJ)": 39.0, "ωB97M-V in C-PCM": 35.6}, "energy_without_thermal_terms_by_ωB97M-V_kJ_per_mol": -46.3, "centre": "Si6", "centre's_charge": 1.89, "centre's_neighbours": [{"atoms": "Si6–O5", "group": "O(Si), which leaves", "length_ang": 1.636, "bond_order": 0.67, "charge": -1.02, "hydrogen_bonds_accepted": 0}, {"atoms": "Si6–O7", "group": "OH₂", "length_ang": 1.891, "bond_order": 0.39, "charge": -0.7, "hydrogen_bonds_accepted": 0, "angle_from_the_leaving_atom": 87}, {"atoms": "Si6–O8", "group": "OH", "length_ang": 1.65, "bond_order": 0.74, "charge": -0.91, "hydrogen_bonds_accepted": 0, "angle_from_the_leaving_atom": 122}, {"atoms": "Si6–O9", "group": "OH", "length_ang": 1.662, "bond_order": 0.71, "charge": -0.88, "hydrogen_bonds_accepted": 1, "angle_from_the_leaving_atom": 115}, {"atoms": "Si6–O12", "group": "O(S)", "length_ang": 1.816, "bond_order": 0.5, "charge": -0.95, "hydrogen_bonds_accepted": 0, "angle_from_the_leaving_atom": 95}]}, {"point": "saddle 5", "what": "Between the two ends of its descents, H28 moves from O17 to O5.", "unstable_mode_per_cm": "504i", "that_mode_mostly_changes": ["O17–H28", "O5–H28"], "free_energy_at_25_C_kJ_per_mol": {"ωB97M-V": 70.9, "PBE0-D3(BJ)": 72.7, "r²SCAN-D4": 65.5, "LC-ωPBE-D3(BJ)": 72.2, "ωB97M-V in C-PCM": 63.4}, "energy_without_thermal_terms_by_ωB97M-V_kJ_per_mol": -2.7, "note": "By ωB97M-V, with the thermal terms, it lies under a neighbouring minimum, and so is no barrier from that side.", "centre": "Si6", "centre's_charge": 1.89, "centre's_neighbours": [{"atoms": "Si6–O5", "group": "OH(Si), which leaves", "length_ang": 1.801, "bond_order": 0.48, "charge": -0.9, "hydrogen_bonds_accepted": 0}, {"atoms": "Si6–O7", "group": "OH₂", "length_ang": 1.912, "bond_order": 0.4, "charge": -0.7, "hydrogen_bonds_accepted": 0, "angle_from_the_leaving_atom": 178}, {"atoms": "Si6–O8", "group": "OH", "length_ang": 1.645, "bond_order": 0.75, "charge": -0.9, "hydrogen_bonds_accepted": 0, "angle_from_the_leaving_atom": 90}, {"atoms": "Si6–O9", "group": "OH", "length_ang": 1.641, "bond_order": 0.76, "charge": -0.9, "hydrogen_bonds_accepted": 0, "angle_from_the_leaving_atom": 95}, {"atoms": "Si6–O12", "group": "O(S)", "length_ang": 1.68, "bond_order": 0.62, "charge": -0.96, "hydrogen_bonds_accepted": 0, "angle_from_the_leaving_atom": 94}], "other_changing_bonds": [{"atoms": "O5–H28", "length_ang": 1.181, "bond_order": 0.43}, {"atoms": "O17–H28", "length_ang": 1.234, "bond_order": 0.39}]}, {"point": "intermediate 4", "what": "an adduct", "molecules": "Si₂H₈SO₁₁ + 3 H₂O", "free_energy_at_25_C_kJ_per_mol": {"ωB97M-V": 72.7, "PBE0-D3(BJ)": 75.8, "r²SCAN-D4": 70.1, "LC-ωPBE-D3(BJ)": 75.3, "ωB97M-V in C-PCM": 61.3}, "energy_without_thermal_terms_by_ωB97M-V_kJ_per_mol": -5.4, "centre": "Si6", "centre's_charge": 1.9, "centre's_neighbours": [{"atoms": "Si6–O5", "group": "OH(Si), which leaves", "length_ang": 1.855, "bond_order": 0.43, "charge": -0.85, "hydrogen_bonds_accepted": 0}, {"atoms": "Si6–O7", "group": "OH₂", "length_ang": 1.873, "bond_order": 0.42, "charge": -0.7, "hydrogen_bonds_accepted": 0, "angle_from_the_leaving_atom": 178}, {"atoms": "Si6–O8", "group": "OH", "length_ang": 1.641, "bond_order": 0.76, "charge": -0.9, "hydrogen_bonds_accepted": 0, "angle_from_the_leaving_atom": 88}, {"atoms": "Si6–O9", "group": "OH", "length_ang": 1.636, "bond_order": 0.77, "charge": -0.9, "hydrogen_bonds_accepted": 0, "angle_from_the_leaving_atom": 93}, {"atoms": "Si6–O12", "group": "O(S)", "length_ang": 1.674, "bond_order": 0.62, "charge": -0.96, "hydrogen_bonds_accepted": 0, "angle_from_the_leaving_atom": 93}]}, {"point": "saddle 6", "what": "Between the two ends of its descents, Si6–O5 breaks and H27 moves from O7 to O16.", "unstable_mode_per_cm": "550i", "that_mode_mostly_changes": ["O7–H27", "O16–H27"], "free_energy_at_25_C_kJ_per_mol": {"ωB97M-V": 73.8, "PBE0-D3(BJ)": 73.5, "r²SCAN-D4": 68.6, "LC-ωPBE-D3(BJ)": 74.1, "ωB97M-V in C-PCM": 60.5}, "energy_without_thermal_terms_by_ωB97M-V_kJ_per_mol": 5.1, "centre": "Si6", "centre's_charge": 1.89, "centre's_neighbours": [{"atoms": "Si6–O5", "group": "OH(Si), which leaves", "length_ang": 1.982, "bond_order": 0.35, "charge": -0.86, "hydrogen_bonds_accepted": 0}, {"atoms": "Si6–O7", "group": "OH", "length_ang": 1.773, "bond_order": 0.52, "charge": -0.77, "hydrogen_bonds_accepted": 1, "angle_from_the_leaving_atom": 176}, {"atoms": "Si6–O8", "group": "OH", "length_ang": 1.637, "bond_order": 0.75, "charge": -0.9, "hydrogen_bonds_accepted": 0, "angle_from_the_leaving_atom": 86}, {"atoms": "Si6–O9", "group": "OH", "length_ang": 1.639, "bond_order": 0.78, "charge": -0.9, "hydrogen_bonds_accepted": 0, "angle_from_the_leaving_atom": 88}, {"atoms": "Si6–O10", "group": "O(S)", "length_ang": 1.681, "bond_order": 0.62, "charge": -0.95, "hydrogen_bonds_accepted": 0, "angle_from_the_leaving_atom": 87}], "other_changing_bonds": [{"atoms": "O7–H27", "length_ang": 1.212, "bond_order": 0.41}, {"atoms": "O16–H27", "length_ang": 1.205, "bond_order": 0.42}]}, "the products' complex"], "barrier_at_25_C_kJ_per_mol": {"ωB97M-V": 73.8, "PBE0-D3(BJ)": 75.8, "r²SCAN-D4": 70.1, "LC-ωPBE-D3(BJ)": 75.3, "ωB97M-V in C-PCM": 63.4}}, "net_reaction": {"about": "That bond's reaction with the neutral reagent, between separate molecules in the continuum with no explicit water, each at 1 mol/L but for water, which is pure. Against eight measured equilibria, ωB97M-V's net reactions are 28 kJ/mol (109%) too favourable for the four in which HF replaces a borate's OH, and 6 (47%) off on average for the rest.", "smiles": "O=S(=O)(O)O + O[Si](O)(O)O[Si](O)(O)O >> O=S(=O)(O)O[Si](O)(O)O + O[Si](O)(O)O", "free_energy_at_25_C_kJ_per_mol": {"ωB97M-V": 14.4, "PBE0-D3(BJ)": 14.5, "r²SCAN-D4": 14.3, "LC-ωPBE-D3(BJ)": 14.8, "CCSD(T)": 14.8, "ωB97M-V in C-PCM": 15.3}, "energy_without_thermal_terms_by_ωB97M-V_kJ_per_mol": 15.1}, "other_saddles_or_held_points": {"about": "These are the structures' own B3LYP-D4 energies, with no thermal terms, above the reactants' complex. None is on the paths above.", "list": [{"between": ["intermediate 3", "intermediate 2"], "is_a_saddle": true, "energy_kJ_per_mol": 82.7, "changing_bonds_ang": ["O–H 1.39", "O–H 1.90", "O–H 1.08"]}, {"between": ["intermediate 4", "intermediate 2"], "is_a_saddle": true, "energy_kJ_per_mol": 129.7, "changing_bonds_ang": ["O–H 4.05"]}]}, "starts_in_the_search": 9086, "series": ["Si–OSi(OH)₃, with OH or F on the centre, in which what changes is the number of F groups on the centre", "Si(OH)–OSi(OH)₃, with OH or OSi(OH)₃ on the centre, in which what changes is the number of OSi(OH)₃ groups on the centre", "Si(OH)₃ bound to another Si through O, in which what changes is the group that leaves", "Si(OH)₃ bound to a glass's dopant through O, in which what changes is the group that leaves", "Si–OSi(OH)₃, with OH or CH₃ on the centre, in which what changes is the number of CH₃ groups on the centre", "M(OH)₃–OM(OH)₃, in which what changes is the element M", "M(OH)₃–OSi(OH)₃, in which what changes is the element M", "Si(OH)₃–OSi(OH)₃ with each etchant"], "structures_ang": {"the separate cluster": ["O -1.557 0.473 2.389", "Si -0.546 -0.387 1.442", "O -1.241 -1.705 0.764", "O 0.661 -0.760 2.476", "O -0.027 0.503 0.187", "Si 0.542 0.548 -1.333", "O -0.601 0.223 -2.450", "O 1.672 -0.627 -1.416", "O 1.112 2.045 -1.658", "H -2.380 0.815 2.008", "H -1.608 -2.391 1.341", "H 1.400 -1.299 2.157", "H -1.300 0.872 -2.620", "H 2.145 -0.771 -2.250", "H 1.728 2.463 -1.038"], "the reactants' complex": ["O 1.185 -0.573 2.982", "Si 0.511 -1.379 1.723", "O 1.444 -1.262 0.380", "O 0.373 -2.982 1.949", "O -0.932 -0.674 1.507", "Si -1.801 0.575 0.925", "O -3.355 0.175 1.209", "O -1.417 1.976 1.638", "O -1.503 0.742 -0.686", "O 1.531 0.650 -2.762", "S 1.679 1.748 -1.791", "O 2.527 2.820 -2.258", "O 0.253 2.415 -1.635", "O 2.049 1.229 -0.463", "O -1.810 -1.517 -2.179", "O 1.213 2.212 2.045", "O 0.771 -1.734 -2.094", "H 2.043 -0.866 3.327", "H 1.743 -0.352 0.115", "H -0.192 -3.324 2.659", "H -4.058 0.778 0.923", "H -0.447 2.158 1.800", "H -1.660 -0.039 -1.273", "H 1.079 -0.815 -2.410", "H -0.434 1.758 -1.284", "H -2.311 -2.219 -1.730", "H -2.199 -1.441 -3.067", "H 1.367 1.394 2.556", "H 1.593 2.016 1.163", "H 1.003 -1.740 -1.110", "H -0.245 -1.729 -2.158"], "saddle 1": ["O 0.331 3.466 0.236", "Si -1.093 2.686 0.484", "O -2.290 3.675 -0.031", "O -1.459 2.472 2.059", "O -1.155 1.316 -0.416", "Si -0.287 -0.058 -0.608", "O -1.055 -0.647 -2.006", "O 1.263 0.122 -1.220", "O -0.575 -1.369 0.330", "O 0.754 0.782 1.124", "S 1.178 0.309 2.486", "O 0.651 1.244 3.489", "O 2.674 0.310 2.491", "O 0.664 -1.061 2.683", "O -1.591 -3.015 -2.671", "O 3.445 0.331 0.097", "O -1.497 -3.822 -0.326", "H 1.119 2.927 0.417", "H -2.383 3.829 -0.983", "H -0.770 2.079 2.639", "H -1.377 0.016 -2.635", "H 1.375 -0.164 -2.140", "H -0.167 -1.382 1.234", "H -1.346 -2.024 -2.466", "H 3.183 0.335 1.118", "H -2.373 -3.988 0.059", "H -0.872 -3.402 -3.202", "H 3.871 1.183 -0.112", "H 2.571 0.271 -0.451", "H -1.588 -3.475 -1.711", "H -1.200 -2.944 0.031"], "intermediate 1": ["O -0.124 3.577 0.018", "Si -1.510 2.703 -0.112", "O -2.544 3.553 -1.050", "O -2.316 2.569 1.298", "O -1.203 1.265 -0.832", "Si -0.254 -0.047 -0.500", "O -0.556 -0.779 -2.059", "O 1.410 0.103 -0.755", "O -0.817 -1.384 0.292", "O 0.137 0.831 1.164", "S 0.171 0.542 2.665", "O -0.683 1.540 3.311", "O 1.588 0.698 3.076", "O -0.303 -0.832 2.876", "O 0.081 -3.042 -2.751", "O 3.095 0.638 1.024", "O -0.461 -3.974 -0.468", "H 0.628 3.129 0.436", "H -2.338 3.660 -1.990", "H -1.814 2.240 2.077", "H -0.722 -0.165 -2.788", "H 1.740 -0.234 -1.603", "H -0.725 -1.365 1.272", "H -0.167 -2.011 -2.494", "H 2.424 0.406 0.249", "H -1.295 -4.469 -0.434", "H 1.035 -3.097 -2.935", "H 3.748 -0.083 1.089", "H 2.549 0.657 1.903", "H -0.106 -3.557 -1.868", "H -0.665 -3.072 -0.110"], "saddle 2": ["O -3.412 1.235 2.001", "Si -2.925 1.234 0.446", "O -3.238 2.685 -0.227", "O -3.780 0.109 -0.369", "O -1.299 0.943 0.337", "Si -0.346 -0.514 0.890", "O -1.570 -0.862 1.956", "O 0.901 0.503 1.285", "O -0.383 -1.115 -0.671", "O 0.553 -2.011 1.535", "S 1.820 -2.686 0.962", "O 2.203 -3.732 1.889", "O 2.857 -1.611 0.887", "O 1.484 -3.164 -0.384", "O -0.023 2.466 -1.043", "O 3.376 -0.345 -1.236", "O 1.177 0.403 -2.262", "H -3.007 0.509 2.511", "H -2.837 3.485 0.146", "H -3.530 -0.111 -1.280", "H -1.463 -1.678 2.465", "H 1.742 0.049 1.464", "H 0.080 -1.971 -0.785", "H 0.594 2.990 -0.504", "H 3.144 -0.884 -0.375", "H 0.530 1.867 -1.618", "H -0.651 1.730 -0.329", "H 2.495 -0.019 -1.684", "H 3.886 0.440 -0.966", "H 0.519 -0.202 -1.822", "H 1.103 0.257 -3.219"], "intermediate 2": ["O 2.835 0.218 -2.810", "Si 1.333 0.250 -2.203", "O 0.738 -1.276 -2.274", "O 0.448 1.356 -2.996", "O 1.393 0.589 -0.573", "Si -0.015 1.056 0.652", "O 0.339 -0.382 1.436", "O -1.009 0.960 -0.669", "O 0.872 2.406 0.977", "O -1.298 1.543 1.799", "S -2.525 0.686 2.266", "O -3.339 1.566 3.082", "O -1.965 -0.458 2.996", "O -3.207 0.256 1.026", "O 3.675 0.583 0.500", "O -0.201 -2.427 -0.083", "O -2.698 -2.178 -0.099", "H 3.303 1.045 -3.004", "H 0.558 -1.695 -3.131", "H -0.394 1.564 -2.549", "H -0.241 -0.555 2.209", "H -1.957 0.898 -0.453", "H 0.503 2.975 1.669", "H 3.672 1.116 1.313", "H 0.094 -1.704 0.566", "H 3.937 -0.309 0.784", "H 2.332 0.575 -0.122", "H -1.255 -2.363 -0.100", "H 0.133 -2.116 -0.976", "H -2.912 -1.319 0.347", "H -3.148 -2.864 0.419"], "saddle 3": ["O 2.856 1.119 -2.601", "Si 1.368 0.750 -2.061", "O 0.996 -0.839 -2.327", "O 0.279 1.747 -2.746", "O 1.375 0.932 -0.433", "Si -0.396 1.081 0.932", "O 0.273 -0.328 1.507", "O -1.185 0.952 -0.505", "O 0.273 2.508 1.341", "O -1.724 1.221 2.018", "S -2.762 0.073 2.370", "O -3.288 -0.384 1.072", "O -3.759 0.707 3.206", "O -1.981 -0.968 3.042", "O 3.521 0.379 0.896", "O -2.290 -2.565 -0.259", "O 0.204 -2.272 -0.254", "H 3.188 0.759 -3.437", "H 0.714 -1.139 -3.205", "H -0.584 1.728 -2.291", "H -0.236 -0.710 2.256", "H -2.113 0.666 -0.423", "H 1.054 2.783 0.838", "H 4.071 1.161 1.065", "H -2.669 -1.789 0.224", "H 3.279 0.048 1.777", "H 2.225 0.728 0.084", "H -0.839 -2.416 -0.306", "H -2.676 -2.532 -1.149", "H 0.331 -1.579 0.471", "H 0.496 -1.818 -1.102"], "the products' complex": ["O -0.008 2.276 2.198", "Si -1.466 1.550 2.161", "O -2.301 2.035 3.480", "O -2.396 2.011 0.878", "O -1.354 -0.066 2.032", "Si -1.153 -0.195 -1.786", "O -1.340 -1.739 -1.270", "O -2.396 0.787 -1.497", "O -0.819 -0.233 -3.374", "O 0.157 0.233 -0.862", "S 1.381 1.248 -0.994", "O 2.337 0.600 -1.882", "O 1.856 1.328 0.392", "O 0.841 2.491 -1.502", "O 0.827 -2.765 -0.118", "O 2.539 -2.161 -1.877", "O 1.194 -1.037 1.765", "H 0.694 1.987 1.572", "H -1.882 1.969 4.351", "H -2.659 2.941 0.801", "H -2.056 -2.298 -1.611", "H -2.456 1.239 -0.614", "H -0.922 0.566 -3.913", "H -0.044 -2.482 -0.525", "H 2.548 -1.175 -1.901", "H 0.996 -2.129 0.662", "H -0.457 -0.475 1.993", "H 1.559 -2.555 -0.833", "H 3.443 -2.427 -1.649", "H 1.712 -1.285 2.546", "H 1.625 -0.242 1.380"], "saddle 4": ["O -0.331 -2.805 -1.520", "Si 0.758 -2.019 -0.613", "O 0.407 -2.182 1.001", "O 2.252 -2.558 -0.973", "O 0.773 -0.421 -0.823", "Si 0.352 1.068 -1.283", "O 1.902 1.794 -0.922", "O 0.353 1.468 -2.860", "O -0.544 1.913 -0.210", "O -2.702 0.384 0.235", "S -2.824 -0.332 -1.094", "O -1.678 0.133 -1.939", "O -4.096 0.010 -1.725", "O -2.701 -1.789 -0.859", "O 2.808 1.339 1.290", "O 0.318 1.573 2.379", "O -1.236 -0.490 2.141", "H -1.271 -2.516 -1.357", "H 0.326 -3.075 1.373", "H 2.412 -3.509 -1.069", "H 2.061 2.720 -1.176", "H -0.457 1.244 -3.344", "H 0.139 2.233 3.068", "H -0.646 0.315 2.348", "H 0.017 1.966 1.526", "H 2.008 1.356 1.877", "H 3.167 0.436 1.338", "H -1.441 1.537 -0.021", "H -0.619 -1.187 1.748", "H -1.869 -0.194 1.380", "H 2.360 1.586 0.085"], "intermediate 3": ["O -0.176 -2.866 -1.548", "Si 0.781 -1.992 -0.562", "O 0.354 -2.219 1.026", "O 2.334 -2.402 -0.835", "O 0.651 -0.407 -0.763", "Si 0.049 1.001 -1.340", "O 1.763 1.735 -1.022", "O 0.275 1.486 -2.900", "O -0.565 2.030 -0.188", "O -2.750 0.371 0.314", "S -2.766 -0.280 -1.025", "O -1.566 0.312 -1.806", "O -3.958 0.061 -1.778", "O -2.549 -1.724 -0.900", "O 2.833 1.114 1.238", "O 0.337 1.550 2.349", "O -1.201 -0.488 2.217", "H -1.125 -2.611 -1.467", "H 0.284 -3.122 1.373", "H 2.583 -3.336 -0.901", "H 1.878 2.688 -1.170", "H -0.482 1.322 -3.482", "H 0.170 2.227 3.024", "H -0.593 0.327 2.375", "H 0.058 1.936 1.481", "H 2.046 1.189 1.824", "H 3.084 0.177 1.255", "H -1.492 1.832 0.048", "H -0.613 -1.201 1.806", "H -1.858 -0.202 1.493", "H 2.215 1.493 -0.136"], "saddle 5": ["O -0.858 1.762 -2.028", "Si -0.043 2.329 -0.743", "O -0.788 3.662 -0.186", "O 1.490 2.776 -1.029", "O 0.047 1.116 0.418", "Si -1.122 -0.195 0.816", "O -2.384 -1.587 1.171", "O -2.351 0.899 0.823", "O -0.316 -0.685 2.159", "O 0.392 -0.603 -2.639", "S 0.350 -1.513 -1.498", "O -0.880 -1.021 -0.627", "O -0.009 -2.878 -1.856", "O 1.536 -1.430 -0.652", "O -1.824 -3.848 0.070", "O 3.249 0.712 -0.534", "O 2.048 1.111 1.766", "H -0.510 0.927 -2.418", "H -1.744 3.631 -0.028", "H 2.204 2.097 -0.969", "H -2.627 -1.729 2.101", "H -3.249 0.544 0.891", "H 0.502 -0.235 2.418", "H 2.752 0.986 1.066", "H 2.748 -0.118 -0.712", "H -1.220 -3.635 -0.676", "H -2.604 -4.258 -0.337", "H 1.013 1.166 1.096", "H 4.160 0.564 -0.829", "H 2.220 1.959 2.211", "H -2.183 -2.504 0.755"], "intermediate 4": ["O -0.838 1.753 -2.069", "Si -0.033 2.354 -0.800", "O -0.790 3.683 -0.259", "O 1.507 2.777 -1.047", "O 0.031 1.142 0.385", "Si -1.134 -0.237 0.812", "O -2.329 -1.631 1.184", "O -2.353 0.861 0.835", "O -0.254 -0.674 2.120", "O 0.402 -0.616 -2.659", "S 0.357 -1.513 -1.509", "O -0.883 -1.007 -0.653", "O 0.001 -2.883 -1.853", "O 1.533 -1.417 -0.653", "O -1.813 -3.857 0.056", "O 3.215 0.758 -0.484", "O 2.009 1.084 1.919", "H -0.486 0.914 -2.449", "H -1.755 3.677 -0.169", "H 2.215 2.089 -0.937", "H -2.566 -1.781 2.115", "H -3.252 0.509 0.914", "H 0.576 -0.207 2.324", "H 2.723 0.993 1.242", "H 2.715 -0.072 -0.661", "H -1.201 -3.645 -0.686", "H -2.601 -4.241 -0.359", "H 0.854 1.206 1.031", "H 4.101 0.635 -0.856", "H 2.193 1.895 2.420", "H -2.141 -2.551 0.745"], "saddle 6": ["O 2.752 2.297 2.059", "Si 2.108 0.961 1.387", "O 2.393 -0.296 2.382", "O 2.759 0.840 -0.092", "O 0.449 1.157 1.228", "Si -0.886 -0.231 0.755", "O -2.151 -1.376 0.274", "O 0.381 -1.267 0.735", "O -1.687 0.159 2.131", "O -1.220 0.674 -0.622", "S -0.503 0.986 -2.004", "O -1.348 0.342 -3.005", "O 0.828 0.390 -1.935", "O -0.497 2.439 -2.090", "O 0.387 -3.216 -1.208", "O -1.953 -2.163 -1.998", "O -0.301 3.480 0.522", "H 2.642 2.453 3.009", "H 1.900 -1.099 2.132", "H 2.126 0.679 -0.832", "H -2.371 -2.087 0.897", "H 0.354 -2.045 0.128", "H -1.240 0.776 2.730", "H 1.183 -3.102 -1.753", "H 0.121 2.118 1.024", "H 0.376 -4.156 -0.966", "H -2.119 -1.794 -0.863", "H -1.079 -2.638 -1.931", "H -1.791 -1.348 -2.536", "H -1.162 3.749 0.880", "H -0.451 3.320 -0.436"]}, "run_times": ["search by a learned potential (OrbMol-v2) plus a model of solvation (31 atoms): 674 s on 32 vCPUs (AMD EPYC).", "convergence of saddles, with the descents to their ends, by B3LYP-D4 in C-PCM water, in PySCF, 8 runs (31 atoms): 780 to 2,274 s each on 16 vCPUs (AMD EPYC, Intel Xeon).", "relaxation of the lowest candidates by B3LYP-D4 in C-PCM water, in PySCF, 6 runs (31 atoms): 596 to 1,029 s each on 16 vCPUs (AMD EPYC, Intel Xeon).", "vibrations by B3LYP-D4 in C-PCM water, in PySCF, 12 runs (31 atoms): 971 to 1,871 s each on 32 vCPUs (AMD EPYC, Intel Xeon).", "def2-TZVPD single points in PySCF, in four functionals in SMD water, and in ωB97M-V also in C-PCM and a vacuum, 13 runs (31 atoms): 917 to 1,860 s each on 8 vCPUs (AMD EPYC, Intel Xeon).", "search by a learned potential (OrbMol-v2) plus a model of solvation, 3 runs (13 to 16 atoms): 52 to 403 s each on 16 vCPUs (AMD EPYC).", "relaxation of the lowest candidates by B3LYP-D4 in C-PCM water, in PySCF (15 atoms): 308 s on 8 vCPUs (Intel Xeon).", "vibrations by B3LYP-D4 in C-PCM water, in PySCF, 3 runs (13 to 16 atoms): 125 to 191 s each on 16 vCPUs (AMD EPYC, Intel Xeon).", "relaxation of the lowest candidates by B3LYP-D4 in C-PCM water, in PySCF, 4 runs (7 to 16 atoms): 51 to 214 s each on 4 vCPUs (AMD EPYC).", "search by a learned potential (OrbMol-v2) plus a model of solvation, 2 runs (7 to 9 atoms): 141 to 208 s each on 4 vCPUs (AMD EPYC).", "vibrations by B3LYP-D4 in C-PCM water, in PySCF, 2 runs (7 to 9 atoms): 62 to 86 s each on 4 vCPUs (AMD EPYC).", "def2-TZVPD single points in PySCF, in four functionals in SMD water, and in ωB97M-V also in C-PCM and a vacuum, 5 runs (7 to 16 atoms): 83 to 320 s each on 4 vCPUs (AMD EPYC, Intel Xeon)."]}